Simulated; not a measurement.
{"formula": "Na2Sr3NpS6", "space_group": "C2/m", "property": "band gap", "method": {"name": "HSE06, without phonons or spin–orbit coupling", "program": "dft", "known_error": "We have no test on such magnets, and in our tests on four magnetic dioxides of actinides HSE06 missed the measured gap by 0.3 eV on average."}, "notes": ["Whether the gap is direct is judged in the zone of the magnetic cell, which is twice as large as the crystal's primitive cell and folds its bands.", "Spin–orbit coupling, which is left out, splits a partly filled f shell, and may change this gap markedly.", "The remaining notes are on the crystal's structure and ground state.", "A partly filled 5f shell has several states in r²SCAN, and a calculation can end in one that is up to 0.1 eV per atom above the lowest, with another gap and another ranking of the magnetic orders.", "The ground state's moments on neptunium are the spins alone, without the orbital moments that spin–orbit coupling brings. The real moments on neptunium, and their order, may be quite different, or they may vanish.", "r²SCAN puts the filled 5f levels of neptunium too high and the empty ones too low, so the real gap may be much wider than r²SCAN's.", "r²SCAN+rVV10 can choose the wrong magnetic order, or give one to a crystal that really has none."], "structure": {"cell": {"a": 7.186, "b": 12.427, "c": 7.082, "beta": 109.62}, "sites": [["Na", "4g", 0, 0.1649, 0], ["Sr", "2c", 0, 0, 0.5], ["Sr", "4h", 0, 0.3273, 0.5], ["Np", "2b", 0, 0.5, 0], ["S", "4i", 0.2683, 0, 0.2356], ["S", "8j", 0.2354, 0.3431, 0.2351]], "relaxed_in": "r²SCAN+rVV10", "starting_structure": "a calculated one from the Alexandria database"}, "values": {"band_gap_eV": 2.89, "gap_type": "indirect, but nearly direct", "least_direct_gap_eV": 2.91, "band_gap_with_spin_orbit_eV": null}, "ground_state": {"method": "r²SCAN+rVV10", "program": "dft", "energy_above_hull_meV_per_atom": 28, "band_gap_eV": 1.55, "band_gap_with_spin_orbit_eV": 1.44, "magnetic_order": "antiferromagnetic"}, "notes_on_the_results": {"notes": ["HSE06 with spin–orbit coupling isn't set up here for magnets. The change that the coupling makes in r²SCAN+rVV10 would leave a gap of 2.78 eV, but what it does to this partly filled shell there needn't hold in HSE06."]}, "run_times": {"this_property": ["HSE06 single point with band energies, 2 runs (24 atoms, 18 k-points, bands at 9 k-points, spin-polarised): 10 to 11 min each on 32 vCPUs (Intel Xeon).", "PBEsol+U single point, 2 runs (24 atoms, 4 k-points, spin-polarised): 24 s to 3.8 min each on 4 vCPUs (Intel Xeon).", "PBEsol+U search for the lowest filling of the orbitals (24 atoms, 4 k-points, spin-polarised, light settings): 5.4 min on 4 vCPUs (Intel Xeon).", "Together these used 12 vCPU-hours."]}}